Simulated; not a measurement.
{"formula": "Rb2CaI2Br2", "space_group": "I4/mmm", "property": "orbital make-up of the electronic states", "method": {"name": "r²SCAN+rVV10, with Löwdin's projections of the states", "program": "our DFT code", "known_error": "In our tests on 61 crystals, our DFT code and VASP agreed within 0.05 eV on a centre and 1 point on a share nine times in ten, but another choice of orbitals often changes a share by 10 to 60% of itself, and typically moves a centre by 0.1 eV, or by 0.3 for an early metal's d and 0.7 for a metal's p."}, "notes": ["Our DFT code projects the states on free atoms' orbitals, made orthogonal by Löwdin's method, and our own script averages over energy, so counts and shares are approximate.", "A shell's centre is the mean energy of the middle 80% of its filled states, over all its element's atoms, and its marks are the means around their 10% and 90% points. Its count includes its share of the bonds, so a formally empty shell has one too.", "Energies are from the valence-band top, and states are counted down to −17 eV. A shell may have gaps between its marks, so its centre is a mean and needn't be a level. Weight in a distant band can pull a mark far out, and the centre too.", "The shares of the highest filled and the lowest empty state are means over any states that are degenerate with them. Those within 0.3 eV can differ, since a flatter band nearby can outweigh that state.", "The rest of the states lies in shells that aren't named, such as most elements' outer s, or in no orbital, as between the atoms. At the lowest empty state it is so large that the named shells are a poor description. Most metals' empty p shells aren't projected on, so their neighbours' counts and shares take in part of that weight.", "The empty d shell of Ca is projected on for the shares, and not for the counts.", "The d shell of Ca is wide enough to take in part of the neighbours' states, so its weight in the filled states can be too high.", "These states are calculated without spin–orbit coupling, which would split Br 4p, I 5p and Rb 4p.", "The remaining notes are on the crystal's structure and ground state.", "The gap of a halide in r²SCAN+rVV10 is typically 25 to 35% too narrow, by our tests.", "With spin–orbit coupling a gap in r²SCAN+rVV10 is usually too narrow, so it needn't be nearer the real one than the gap without."], "structure": {"cell": {"a": 5.582, "c": 18.363}, "sites": [["Rb", "4e", 0, 0, 0.3655], ["Ca", "2a", 0, 0, 0], ["I", "4e", 0, 0, 0.1689], ["Br", "4c", 0, 0.5, 0]], "relaxed_in": "r²SCAN+rVV10", "starting_structure": "a calculated one from the Alexandria database"}, "values": {"filled_shells": {"Rb 4p": {"electrons_per_atom": 6.0, "centre_eV": -9.68, "lower_mark_eV": -9.7, "upper_mark_eV": -9.6}, "I 5p": {"electrons_per_atom": 5.7, "centre_eV": -0.48, "lower_mark_eV": -1.2, "upper_mark_eV": -0.1}, "Br 4p": {"electrons_per_atom": 5.8, "centre_eV": -1.95, "lower_mark_eV": -2.8, "upper_mark_eV": -1.0}}, "shares_within_0.3_eV_of_the_valence_band_top_percent": {"I 5p": 88, "Br 4p": 9, "Ca 3d": 1, "the rest": 1}, "shares_within_0.3_eV_of_the_conduction_band_bottom_percent": {"Ca 3d": 62, "Br 4p": 1, "the rest": 37}, "shares_of_the_highest_filled_state_percent": {"I 5p": 86, "Br 4p": 13}, "shares_of_the_lowest_empty_state_percent": {"the rest": 100}}, "ground_state": {"method": "r²SCAN+rVV10", "program": "our DFT code", "energy_above_hull_meV_per_atom": 7, "magnetic_order": "none"}, "notes_on_the_results": {"notes": ["The highest energy at which Rb 4p holds most of the states is −9.56 eV, and the next band begins 6.15 eV above that."]}, "run_times": {"this_property": ["Our DFT code, r²SCAN+rVV10 single point with density of states, 2 runs (7 atoms, 5×5×5 k-mesh, 11×11×11 k-mesh for the density of states): 28 to 31 s each on 16 vCPUs (Intel Xeon).", "Of these, the runs added for the analysis of the shells (methods run: r²SCAN+rVV10) used 8.3 vCPU-minutes.", "Of these, the runs added for the analysis of the band edges (methods run: r²SCAN+rVV10) used 7.5 vCPU-minutes.", "A calculation may also rest on runs that weren't added for it."]}}